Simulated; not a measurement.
{"formula": "Cs3PuO4(OH)2·3H2O", "space_group": "C2/c", "property": "surface energy and band edges", "of": {"face": "(1 1 1)", "termination": "H (out of OH), with O (out of OH) at 0.78 Å, H (out of OH) at 1.04 Å, CsH at 1.28 Å, H at 1.57 Å, O (out of OH) at 1.88 Å and H at 1.98 Å beneath it as cut"}, "method": {"name": "r²SCAN on a slab, with HSE06 for the band edges that are marked so", "program": "dft", "known_error": "Magnets with a gap are untested, and on ten faces of other crystals ionisation energies were on average 0.8 eV too low in r²SCAN and 0.4 eV off in HSE06, and up to 1.7 and 1.1 too low."}, "notes": ["The slab was started in the crystal's magnetic order, and no other was tried at the face.", "Its f electrons can settle in other orbitals than the crystal's, which isn't checked directly. In our tests that moved a metal's surface energy by about 0.1 J/m², and made an oxide's far too high.", "The band edges are the crystal's own, and leave out the face's states in the gap.", "The moments are sizes, for each element's outermost atoms, however deep those lie. Each is within a sphere whose radius is about 0.4 of its atom's shortest bond, so a change in that bond at the face changes the value by that alone.", "The cut isn't flat, but goes round some atoms.", "The slab's atoms weren't shaken in DFT, so any distortion that orders the orbitals at the face may have been missed. In our tests with a U on six faces whose ions have a choice of orbitals, shaking lowered two surface energies, by 12 and 23%.", "The slab is bare and stoichiometric. A learned potential (PET-OMat) chose its cut and starting positions, from which r²SCAN relaxed it, with its middle held. A reconstruction may have been missed.", "The remaining notes are on the crystal's structure and ground state.", "A partly filled 5f shell has several states in r²SCAN, and a calculation can end in one that is up to 0.1 eV per atom above the lowest, with another gap and another ranking of the magnetic orders.", "r²SCAN puts the filled 5f levels of plutonium too high and the empty ones too low, so the real gap may be much wider than r²SCAN's, as it was by 1.5 to 2 eV in our tests of three dioxides.", "With spin–orbit coupling a gap in r²SCAN is usually too narrow, so it needn't be nearer the real one than the gap without.", "r²SCAN can choose the wrong magnetic order, or give one to a crystal that really has none."], "caution": "The crystal's structure or ground state is in some doubt; see the notes after the results.", "values": {"surface_energy_J_per_m2": 0.28, "ionisation_energy_eV": 4.74, "electron_affinity_eV": 2.36, "ionisation_energy_hse06_eV": 5.77, "electron_affinity_hse06_eV": 1.94, "gap_at_face_eV": 2.02, "filled_surface_states_above_valence_top_eV": 0.18, "empty_surface_states_below_conduction_bottom_eV": 0.18, "tensile_surface_stress_averaged_over_directions_N_per_m": 0.4, "outer_atoms_move_out_from_slab_middle_A": {"H": -0.53}, "moment_within_spheres_of_topmost_atoms_μB": {"Pu": 0.95}, "their_moment_within_spheres_in_the_crystal_μB": {"Pu": 0.94}}, "structure": {"cell": {"a": 12.56, "b": 11.458, "c": 8.013, "beta": 92}, "sites": [["Cs", "4e", 0, 0.0645, 0.25], ["Cs", "8f", 0.1987, 0.4093, 0.4528], ["Pu", "4c", 0.25, 0.25, 0], ["O", "4e", 0, 0.5204, 0.25], ["O", "8f", 0.0714, 0.1832, 0.5829], ["O", "8f", 0.0782, 0.3424, -0.0067], ["O", "8f", 0.1869, 0.1237, 0.8844], ["O", "8f", 0.2223, 0.1805, 0.2032], ["H", "8f", 0.0137, 0.2419, 0.5644], ["H", "8f", 0.0304, 0.4263, 0.8382], ["H", "8f", 0.0594, 0.3843, 0.0929], ["H", "8f", 0.0971, 0.1875, 0.6986]], "relaxed_in": "r²SCAN", "starting_structure": "a measured one from the Crystallography Open Database", "slab": {"atoms": 126, "thickness_A": 17.2, "surface_cell": {"a": 8.5, "b": 11.83, "gamma": 94.8}}}, "ground_state": {"method": "r²SCAN", "program": "dft", "energy_above_hull_meV_per_atom": 0, "magnetic_order": "ferromagnetic", "kind_of_order_is_decided_in_this_method": false}, "notes_on_the_results": {"notes": ["The cut breaks 16.0 Cs–O (3.07 to 3.34 Å) bonds per nm², besides 2.0 Cs–O (3.60 Å) contacts and 6.0 H···O (1.67 to 1.98 Å) hydrogen bonds, for the two new faces together.", "The values leave out spin–orbit coupling, which takes the crystal's gap from 2.37 to 1.90 eV, and can move both band edges.", "The remaining notes are on the crystal's structure and ground state.", "The ground state's moments on plutonium are the spins alone, without the orbital moments that spin–orbit coupling brings. The real moments on plutonium, and their order, may be quite different, or they may vanish.", "The magnetic order is undecided, since the lowest states are too close to rank with confidence."]}, "run_times": {"this_property": ["The learned potential PET-OMat, first guess at the structure, which DFT may not use (42 atoms): 11 s on 4 vCPUs (AMD EPYC).", "The learned potential PET-OMat, screening and relaxations of candidate slabs, 6 runs: from 2.2 min (at most 96 atoms, 1 face) to 15 min (at most 200 atoms, 10 faces) on 16 vCPUs, summing to 38 min.", "r²SCAN relaxation in a fixed cell, 6 runs (4 k-points, spin-polarised, cell with vacuum): from 13 min (84 atoms, 12 steps) to 49 min (126 atoms, 9 steps) on 16 vCPUs, summing to 2.5 h.", "r²SCAN single point, 17 runs (spin-polarised): from 22 s (42 atoms, 3×3×3 k-mesh) to 21 min (126 atoms, 9 k-points, cell with vacuum) on 16 vCPUs, summing to 1.7 h.", "r²SCAN single point, 5 runs (126 atoms, spin-polarised, cell with vacuum): from 26 min (9 k-points) to 2.2 h (49 k-points) on 32 vCPUs (Intel Xeon), summing to 8.0 h.", "r²SCAN single point with band energies, 4 runs (spin-polarised): from 43 s (42 atoms, 18 k-points, bands at 1 k-point) to 20 min (126 atoms, 6 k-points, bands at 17 k-points, cell with vacuum) on 16 vCPUs, summing to 48 min.", "HSE06 single point with band energies, 2 runs (42 atoms, 18 k-points, bands at 2 k-points, spin-polarised): 5.4 to 11 min each on 32 vCPUs (Intel Xeon).", "PBEsol+U single point, 2 runs (42 atoms, 9 k-points, spin-polarised): 38 s each on 4 vCPUs (AMD EPYC).", "PBEsol+U search for the lowest filling of the orbitals (42 atoms, 9 k-points, spin-polarised, light settings): 28 s on 4 vCPUs (AMD EPYC).", "HSE06 single point, 3 runs (84 atoms, 4 k-points, spin-polarised, cell with vacuum): 2.2 to 2.6 h each on 32 vCPUs (Intel Xeon), summing to 7.0 h.", "r²SCAN single point, with its SCF unconverged (126 atoms, 9 k-points, spin-polarised, cell with vacuum): 63 min on 16 vCPUs (Intel Xeon).", "Together these used 597 vCPU-hours.", "These runs were for 6 cuts of its faces together."]}}